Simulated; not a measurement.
{"formula": "MgAl2O4", "space_group": "Pnma", "property": "elastic stiffness", "method": {"name": "r²SCAN, from the stresses under strains of about 1% with the atoms relaxed, at 0 K", "program": "dft", "known_error": "In our tests of r²SCAN on semiconductors and insulators without moments, the bulk modulus was typically 6% from the measured one (167 crystals), and the shear modulus 4%, mostly too high (57)."}, "notes": ["The constants are the independent ones, in Voigt's notation, with x along a and y in the plane of a and b.", "The first three moduli are a polycrystal's, as Hill's means of Reuss's and Voigt's bounds, and they give the sound speeds and the Debye temperature. The hydrostatic bulk modulus is a single crystal's, in the limit of zero pressure. The minimum conductivity is Cahill's estimate of what vibrations alone would carry in the same solid fully disordered, at high temperature, and isn't the crystal's.", "An elastically stable crystal can still have unstable vibrations.", "The remaining notes are on the crystal's structure and ground state.", "The measured crystal that matches it was made under high pressure, and may be only metastable at normal pressure.", "A real form can lie above another if it is made at high pressure or temperature. DFT can also misrank two forms, as r²SCAN puts rutile above anatase, and hcp Co above bcc.", "The gap in r²SCAN is typically 20 to 30% too narrow, by our tests."], "values": {"bulk_modulus_GPa": 216, "shear_modulus_GPa": 133, "young_modulus_GPa": 331, "poisson_ratio": 0.24, "elastically_stable": true, "elastic_constants_GPa": {"C11": 360, "C12": 92.7, "C13": 147, "C22": 516, "C23": 72.5, "C33": 453, "C44": 131, "C55": 121, "C66": 97.5}, "density_g_per_cm3": 3.95, "hydrostatic_bulk_modulus_GPa": 216, "bulk_modulus_bounds_GPa": [216, 217], "shear_modulus_bounds_GPa": [129, 138], "universal_anisotropy_index": 0.36, "bulk_over_shear_modulus": 1.63, "young_moduli_along_x_y_z_GPa": [303, 489, 390], "linear_compressibilities_along_x_y_z_per_TPa": [1.85, 1.41, 1.38], "longitudinal_sound_speed_km_per_s": 9.99, "transverse_sound_speed_km_per_s": 5.81, "mean_sound_speed_km_per_s": 6.44, "debye_temperature_K": 938, "minimum_lattice_thermal_conductivity_W_per_m_K": 2.9}, "measured": ["Measured on MgAl2O4 (Fd-3m): Debye temperature 862 K (300 K, from elastic constants).", "Measured on MgAl2O4 (spinel, Fd-3m): Debye temperature 862 K (single crystal, 298 K, from elastic constants, natural, ordered).", "Measured on MgAl2O4 (cubic, Fd-3m): Poisson's ratio 0.268 (polycrystal, 293 K, isotropic average from single-crystal data).", "Measured on MgAl2O4 (spinel, Fd-3m): Poisson's ratio 0.26 (polycrystal, 293 K).", "Measured on MgAl2O4 (spinel, Fd-3m): Poisson's ratio 0.26 (polycrystal).", "Measured on MgAl2O4 (spinel, Fd-3m): Young's modulus 260 GPa (298 K).", "Measured on MgAl2O4 (spinel, Fd-3m): Young's modulus 260 GPa (typical, dense ceramic).", "Measured on MgAl2O4 (cubic, Fd-3m): Young's modulus 271 GPa (293 K, polycrystal average from single-crystal data).", "Measured: bulk modulus 213 GPa (calcium ferrite type, equation-of-state fit, K' fixed to 4).", "Measured: bulk modulus 213 GPa (calcium ferrite type, pressure derivative fixed to 4).", "Measured on MgAl2O4 (spinel, Fd-3m): density 3.578 g/cm³ (298 K).", "Measured on MgAl2O4 (spinel): density 3.6 g/cm³ (polycrystal, true density of electrofused product, pores excluded).", "Measured on MgAl2O4 (spinel, Fd-3m): density 3.58 g/cm³ (transparent ceramic).", "Measured on MgAl2O4 (spinel, Fd-3m): longitudinal speed of sound 9.93 km/s.", "Measured on MgAl2O4 (spinel, Fd-3m): longitudinal speed of sound 9.956 km/s (single crystal, 298 K, natural ordered spinel, isotropic average from single-crystal elastic constants, resonant ultrasound).", "Measured on MgAl2O4 (spinel, Fd-3m): longitudinal speed of sound 9.93 km/s (isotropic polycrystalline average).", "Measured on MgAl2O4 (Fd-3m): shear modulus 108 GPa.", "Measured on MgAl2O4 (spinel, Fd-3m): shear modulus 109 GPa.", "Measured on MgAl2O4 (Fd-3m): shear modulus 106 GPa (294 K, impulse excitation of vibration).", "Measured on MgAl2O4 (spinel, Fd-3m): transverse speed of sound 5.66 km/s.", "Measured on MgAl2O4 (spinel, Fd-3m): transverse speed of sound 5.49 km/s (298 K, zero-pressure intercept of fit to high-pressure data, sideband fluorescence).", "Measured on MgAl2O4 (spinel, Fd-3m): transverse speed of sound 5.471 km/s (single crystal, 298 K, Hill average from single-crystal elastic constants, ultrasonic pulse)."], "structure": {"cell": {"a": 8.661, "b": 2.784, "c": 9.932}, "sites": [["Mg", "4c", 0.2451, 0.25, 0.1524], ["Al", "4c", 0.0585, 0.25, 0.3834], ["Al", "4c", 0.0868, 0.25, 0.8967], ["O", "4c", 0.0883, 0.25, 0.5706], ["O", "4c", 0.2992, 0.25, 0.8315], ["O", "4c", 0.3799, 0.25, 0.5292], ["O", "4c", 0.4638, 0.25, 0.2838]], "relaxed_in": "r²SCAN", "starting_structure": "a measured one from the Crystallography Open Database"}, "ground_state": {"method": "r²SCAN", "program": "dft", "energy_above_hull_meV_per_atom": 90, "magnetic_order": "none"}, "notes_on_the_results": {"notes": ["The remaining notes are on the crystal's structure and ground state.", "The crystal lies 90 meV per atom above another structure of this formula, a measured one (COD 9005807) in space group Fd-3m."]}, "run_times": {"this_property": ["r²SCAN relaxation in a fixed cell for the elastic constants, 7 runs (28 atoms, 108 k-points): from 26 s (3 steps) to 1.9 min (6 steps) on 16 vCPUs, summing to 5.4 min."]}}